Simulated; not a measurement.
{"pair": "Zn–Ir", "atomic_numbers": [30, 77], "series": ["Short-range repulsion between Zn and another atom", "Short-range repulsion between Ir and another atom"], "about": "The energy of two neutral atoms as they're pushed together, over that of the separate atoms in the same method. It sets how an ion scatters and slows in plasma etching, sputtering and implantation. Each value is that of the lowest electronic state found with the nuclei at rest. A real collision can be too fast to stay in that state, and can eject electrons, and in a solid the neighbours change the last few eV.", "method": "All-electron calculations in PySCF, spin-unrestricted, with scalar relativity (spin-free X2C), Gaussian nuclei, density fitting and no spin–orbit coupling. The basis is Dyall's uncontracted all-electron triple-zeta one, to which we added even-tempered diffuse functions, and d and f functions in its gaps. It has no counterpoise correction. Of the functionals, r²SCAN is the main one, and only ωB97M-V has a term for dispersion.", "search": "At each distance r²SCAN searched the spins and the numbers of filled σ, π, δ and φ orbitals, in the like double-zeta basis, with real orbitals and the symmetry C2v. It moved one electron at a time, tried the neighbouring distances' configurations and orbitals, and tried opposite spins on the two atoms. The other methods ranked up to twelve of its configurations within 2 eV of its lowest, in that basis. Its own lowest few and each of theirs were then run in the triple-zeta basis, where each method gives its lowest. They all start from r²SCAN's orbitals, so they can miss a state that it puts higher or lacks, as where Hartree–Fock would part the two spins further, or slide into another of the same symmetry. No solution's stability was tested, so one may be a saddle point, and too high. For each free atom, up to eight within 2 eV were run in every method. A d-block atom was also run from every high-spin filling of its s and d orbitals, and of their hybrids. Under about 100 eV, Hartree–Fock then made a like search of its own for the pair, and gives the lower of its two results. MP2 and CCSD(T) weren't run on that search's states.", "correlated_methods": "CCSD(T) is unrestricted MP2 in the triple-zeta basis, plus the difference between CCSD(T) and MP2 in the double-zeta one, without its highest empty orbitals. For the pair it's the lowest over the configurations that are lowest in r²SCAN, ωB97M-V or MP2. A run with an amplitude over 0.6 has broken down, and isn't counted, for the pair or for an atom. CCSD(T) also needs the same Hartree–Fock determinant in both bases. So under 100 eV it isn't given where a jump in the difference between their MP2 correlation energies suggests otherwise, as at about 0.2% of points. MP2 and CCSD(T) correlate the outer 21 of the 107 electrons, and are given only at distances where a gap still lies between those and the rest. In MP2 tests of four heavy pairs that freeze shallow shells, that raised the repulsion by up to 4% at 20 to 110 eV, and by up to 16% at a few eV.", "formulas": "ZBL, Kr–C and Molière aren't calculations of this pair. They're the general screened Coulomb formulas that simulators of sputtering and implantation use, with the last two on Firsov's screening length, as in SDTrimSP's manual (Mutzke et al., report IPP 2019-02).", "numerical_checks": "A sample of 89 pairs was searched again, about twice as widely. Atoms with open d shells are the hardest to search, and there is one such atom in 39 of those pairs, and two in 14. Of the sample's 1845 distances, the second search was over 0.05 eV lower at 5 (at worst by 0.08 eV, for Mg–La at 2.2 Å, or 4% of its energy of 2.11 eV), and the first at 4 (at worst by 0.12 eV, for Br–Zr at 2 Å, or 7.1% of its energy of -1.67 eV). At 24 test geometries of 12 pairs, a much finer grid, exact integrals on the same density, and dropping fewer nearly dependent functions each moved r²SCAN's repulsion by at most 0.004 eV, and at most 0.7%.", "lab_check": "This sort of pair hasn't been checked against measurements, which we have only for pairs of noble gases. Pairs of noble gases missed our check against 26 curves of 14 pairs, which were fitted to the scattering of fast beams between 1954 and 1974, and mostly come from one review (Leonas, Sov. Phys. Usp. 15, 266 (1973)). At the middles of those curves, from 0.4 to 78 eV, r²SCAN's closest approach is off by a mean 5.4% (the mark was 5%, the signed mean is +3.7% and the worst 13%), CCSD(T)'s by 5.4% and the ZBL formula's by 9.7%. In its changes between pairs, of a mean 0.61 Å, r²SCAN is off by 21% (the mark was a third), with the right sign in 219 of the 222 over 0.1 Å.", "doubts": ["All the methods lack spin–orbit coupling, which is strong in Ir. In rough tests of six pairs with W, Pt, Pb or Bi (smeared r²SCAN without spin, in the double-zeta basis), it raised the repulsion by 8 to 48% at 2 to 5 eV, and moved it by up to 5% near 35 eV, and by at most 0.6% over 200 eV. So the last few eV are probably too low, and the free atom's spin needn't be the real one's.", "Some of these results are doubtful; see the notes after them."], "free_atoms_in_r²SCAN": {"Zn": {"spin": 0, "highest_filled_level_eV": -6.22}, "Ir": {"spin": 3, "highest_filled_level_eV": -5.71}}, "energies_eV": [{"distance_Å": 0.35, "r²SCAN": 8045.7, "LDA": 8028.6, "PBE0": 8040.7, "ωB97M-V": 8044.9, "Hartree–Fock": 8044.7, "ZBL": 8906.0, "Kr–C": 8108.2, "Molière": 9177.4}, {"distance_Å": 0.4, "r²SCAN": 5459.3, "LDA": 5445.9, "PBE0": 5455.9, "ωB97M-V": 5459.3, "Hartree–Fock": 5458.6, "ZBL": 6144.5, "Kr–C": 5548.8, "Molière": 6568.5}, {"distance_Å": 0.45, "r²SCAN": 3837.3, "LDA": 3826.3, "PBE0": 3834.9, "ωB97M-V": 3837.8, "Hartree–Fock": 3837.8, "ZBL": 4358.9, "Kr–C": 3899.4, "Molière": 4801.8}, {"distance_Å": 0.5, "r²SCAN": 2759.0, "LDA": 2749.8, "PBE0": 2757.5, "ωB97M-V": 2760.1, "Hartree–Fock": 2761.1, "ZBL": 3162.7, "Kr–C": 2801.1, "Molière": 3565.3}, {"distance_Å": 0.6, "r²SCAN": 1451.7, "LDA": 1445.4, "PBE0": 1451.0, "ωB97M-V": 1452.9, "Hartree–Fock": 1453.2, "ZBL": 1754.8, "Kr–C": 1523.2, "Molière": 2031.5}, {"distance_Å": 0.7, "r²SCAN": 790.2, "LDA": 785.9, "PBE0": 790.0, "ωB97M-V": 791.3, "Hartree–Fock": 790.9, "ZBL": 1026.3, "Kr–C": 873.5, "Molière": 1193.6}, {"distance_Å": 0.8, "r²SCAN": 454.2, "LDA": 450.7, "PBE0": 454.3, "ωB97M-V": 455.2, "Hartree–Fock": 455.7, "ZBL": 624.2, "Kr–C": 520.5, "Molière": 716.5}, {"distance_Å": 0.9, "r²SCAN": 272.5, "LDA": 269.4, "PBE0": 272.8, "ωB97M-V": 273.5, "Hartree–Fock": 275.1, "MP2": 274.3, "CCSD(T)": 274.8, "ZBL": 391.6, "Kr–C": 318.9, "Molière": 437.1}, {"distance_Å": 1.0, "r²SCAN": 167.4, "LDA": 164.6, "PBE0": 167.9, "ωB97M-V": 168.5, "Hartree–Fock": 171.0, "MP2": 168.5, "CCSD(T)": 169.3, "ZBL": 252.1, "Kr–C": 199.5, "Molière": 270.0}, {"distance_Å": 1.1, "r²SCAN": 104.2, "LDA": 101.7, "PBE0": 104.8, "ωB97M-V": 105.3, "Hartree–Fock": 108.3, "MP2": 104.8, "CCSD(T)": 105.7, "ZBL": 166.0, "Kr–C": 126.7, "Molière": 168.4}, {"distance_Å": 1.2, "r²SCAN": 65.4, "LDA": 63.11, "PBE0": 66.08, "ωB97M-V": 66.51, "Hartree–Fock": 69.77, "MP2": 65.88, "CCSD(T)": 66.78, "ZBL": 111.5, "Kr–C": 81.43, "Molière": 106.0}, {"distance_Å": 1.3, "r²SCAN": 41.25, "LDA": 39.16, "PBE0": 41.98, "ωB97M-V": 42.41, "Hartree–Fock": 45.85, "MP2": 41.84, "CCSD(T)": 42.51, "ZBL": 76.34, "Kr–C": 52.82, "Molière": 67.13}, {"distance_Å": 1.4, "r²SCAN": 25.93, "LDA": 23.99, "PBE0": 26.58, "ωB97M-V": 26.98, "Hartree–Fock": 30.43, "MP2": 25.9, "CCSD(T)": 26.91, "ZBL": 53.12, "Kr–C": 34.52, "Molière": 42.78}, {"distance_Å": 1.5, "r²SCAN": 16.08, "LDA": 14.29, "PBE0": 16.61, "ωB97M-V": 16.96, "Hartree–Fock": 20.18, "MP2": 15.96, "CCSD(T)": 16.87, "ZBL": 37.53, "Kr–C": 22.69, "Molière": 27.41}, {"distance_Å": 1.6, "r²SCAN": 9.747, "LDA": 8.083, "PBE0": 10.19, "ωB97M-V": 10.48, "Hartree–Fock": 13.21, "MP2": 9.513, "CCSD(T)": 10.37, "ZBL": 26.89, "Kr–C": 14.99, "Molière": 17.63}, {"distance_Å": 1.8, "r²SCAN": 2.609, "LDA": 1.316, "PBE0": 2.946, "ωB97M-V": 3.172, "Hartree–Fock": 5.407, "MP2": 2.366, "CCSD(T)": 3.036, "ZBL": 14.3, "Kr–C": 6.627, "Molière": 7.383}, {"distance_Å": 2.0, "r²SCAN": -0.119, "LDA": -1.192, "PBE0": 0.164, "ωB97M-V": 0.349, "Hartree–Fock": 1.949, "MP2": 0.237, "CCSD(T)": 0.61, "ZBL": 7.907, "Kr–C": 2.967, "Molière": 3.13}, {"distance_Å": 2.2, "r²SCAN": -1.182, "LDA": -1.628, "PBE0": -0.843, "ωB97M-V": -0.499, "Hartree–Fock": 0.5, "MP2": -0.853, "CCSD(T)": -0.561, "ZBL": 4.505, "Kr–C": 1.343, "Molière": 1.34}], "closest_approach": {"about": "The turning point of a head-on collision with that energy in the centre-of-mass frame, by interpolating each method's energies.", "values": [{"energy_eV": 1, "distance_Å": {"r²SCAN": 1.894, "LDA": 1.816, "PBE0": 1.916, "ωB97M-V": 1.929, "Hartree–Fock": 2.105, "MP2": 1.909, "CCSD(T)": 1.956, "ZBL": 2.773, "Kr–C": 2.275, "Molière": 2.27}, "formulas'_errors_in_%_of_r²SCAN's_distance": {"ZBL": 46.4, "Kr–C": 20.1, "Molière": 19.8}, "of_the_methods_but_Hartree–Fock": {"spread_in_%_of_r²SCAN's_distance": 7.4, "against_ZBL": "all stop the atoms closer together"}}, {"energy_eV": 3, "distance_Å": {"r²SCAN": 1.782, "LDA": 1.729, "PBE0": 1.798, "ωB97M-V": 1.808, "Hartree–Fock": 1.921, "MP2": 1.768, "CCSD(T)": 1.802, "ZBL": 2.35, "Kr–C": 1.997, "Molière": 2.01}, "formulas'_errors_in_%_of_r²SCAN's_distance": {"ZBL": 31.9, "Kr–C": 12.1, "Molière": 12.8}, "of_the_methods_but_Hartree–Fock": {"spread_in_%_of_r²SCAN's_distance": 4.4, "against_ZBL": "all stop the atoms closer together"}}, {"energy_eV": 10, "distance_Å": {"r²SCAN": 1.595, "LDA": 1.565, "PBE0": 1.603, "ωB97M-V": 1.609, "Hartree–Fock": 1.664, "MP2": 1.591, "CCSD(T)": 1.607, "ZBL": 1.919, "Kr–C": 1.699, "Molière": 1.73}, "formulas'_errors_in_%_of_r²SCAN's_distance": {"ZBL": 20.3, "Kr–C": 6.5, "Molière": 8.4}, "of_the_methods_but_Hartree–Fock": {"spread_in_%_of_r²SCAN's_distance": 2.8, "against_ZBL": "all stop the atoms closer together"}}, {"energy_eV": 30, "distance_Å": {"r²SCAN": 1.369, "LDA": 1.355, "PBE0": 1.374, "ωB97M-V": 1.377, "Hartree–Fock": 1.403, "MP2": 1.37, "CCSD(T)": 1.376, "ZBL": 1.567, "Kr–C": 1.433, "Molière": 1.48}, "formulas'_errors_in_%_of_r²SCAN's_distance": {"ZBL": 14.5, "Kr–C": 4.7, "Molière": 8.1}, "of_the_methods_but_Hartree–Fock": {"spread_in_%_of_r²SCAN's_distance": 1.6, "against_ZBL": "all stop the atoms closer together"}}, {"energy_eV": 100, "distance_Å": {"r²SCAN": 1.109, "LDA": 1.103, "PBE0": 1.11, "ωB97M-V": 1.111, "Hartree–Fock": 1.118, "MP2": 1.11, "CCSD(T)": 1.112, "ZBL": 1.228, "Kr–C": 1.153, "Molière": 1.213}, "formulas'_errors_in_%_of_r²SCAN's_distance": {"ZBL": 10.8, "Kr–C": 4.0, "Molière": 9.4}, "of_the_methods_but_Hartree–Fock": {"spread_in_%_of_r²SCAN's_distance": 0.8, "against_ZBL": "all stop the atoms closer together"}}, {"energy_eV": 300, "distance_Å": {"r²SCAN": 0.881, "LDA": 0.879, "PBE0": 0.881, "ωB97M-V": 0.881, "Hartree–Fock": 0.882, "ZBL": 0.96, "Kr–C": 0.913, "Molière": 0.978}, "formulas'_errors_in_%_of_r²SCAN's_distance": {"ZBL": 9.0, "Kr–C": 3.6, "Molière": 11.0}, "of_the_methods_but_Hartree–Fock": {"spread_in_%_of_r²SCAN's_distance": 0.3, "against_ZBL": "all stop the atoms closer together"}}, {"energy_eV": 1000, "distance_Å": {"r²SCAN": 0.66, "LDA": 0.66, "PBE0": 0.66, "ωB97M-V": 0.661, "Hartree–Fock": 0.66, "ZBL": 0.705, "Kr–C": 0.675, "Molière": 0.734}, "formulas'_errors_in_%_of_r²SCAN's_distance": {"ZBL": 6.8, "Kr–C": 2.2, "Molière": 11.2}, "of_the_methods_but_Hartree–Fock": {"spread_in_%_of_r²SCAN's_distance": 0.2, "against_ZBL": "all stop the atoms closer together"}}, {"energy_eV": 3000, "distance_Å": {"r²SCAN": 0.4872, "LDA": 0.4867, "PBE0": 0.4872, "ωB97M-V": 0.4873, "Hartree–Fock": 0.4873, "ZBL": 0.509, "Kr–C": 0.4894, "Molière": 0.53}, "formulas'_errors_in_%_of_r²SCAN's_distance": {"ZBL": 4.4, "Kr–C": 0.4, "Molière": 8.8}, "of_the_methods_but_Hartree–Fock": {"spread_in_%_of_r²SCAN's_distance": 0.1, "against_ZBL": "all stop the atoms closer together"}}]}, "momentum_transfer_cross_section": {"about": "The classical scattering integral of 1 − cos θ over the impact area, at that energy in the centre-of-mass frame, by our own quadrature. A calculated curve counts only where it's positive, so the pair's attraction is left out. The nuclear stopping is the energy that the moving atom loses to one at rest, integrated over the impact area, and so is that area times half its loss in a head-on collision. It's for the elements' mean masses, and leaves out electronic stopping.", "values": [{"energy_eV": 100, "area_Å²": {"r²SCAN": 4.43, "LDA": 4.38, "PBE0": 4.44, "ωB97M-V": 4.45, "MP2": 4.44, "CCSD(T)": 4.46, "ZBL": 5.48, "Kr–C": 4.77, "Molière": 5.2}, "formulas'_errors_in_%_of_r²SCAN's_area": {"ZBL": 23.7, "Kr–C": 7.7, "Molière": 17.5}, "nuclear_stopping": {"Zn on Ir": {"energy_in_the_laboratory_eV": 134, "eV_Å²": {"r²SCAN": 225.0, "ZBL": 278.0}}, "Ir on Zn": {"energy_in_the_laboratory_eV": 394, "eV_Å²": {"r²SCAN": 660.0, "ZBL": 817.0}}}}, {"energy_eV": 300, "area_Å²": {"r²SCAN": 2.86, "LDA": 2.85, "PBE0": 2.86, "ωB97M-V": 2.86, "ZBL": 3.41, "Kr–C": 3.07, "Molière": 3.47}, "formulas'_errors_in_%_of_r²SCAN's_area": {"ZBL": 19.3, "Kr–C": 7.3, "Molière": 21.4}, "nuclear_stopping": {"Zn on Ir": {"energy_in_the_laboratory_eV": 402, "eV_Å²": {"r²SCAN": 435.0, "ZBL": 520.0}}, "Ir on Zn": {"energy_in_the_laboratory_eV": 1182, "eV_Å²": {"r²SCAN": 1280.0, "ZBL": 1530.0}}}}, {"energy_eV": 1000, "area_Å²": {"r²SCAN": 1.64, "LDA": 1.64, "PBE0": 1.64, "ωB97M-V": 1.64, "ZBL": 1.9, "Kr–C": 1.74, "Molière": 2.04}, "formulas'_errors_in_%_of_r²SCAN's_area": {"ZBL": 15.9, "Kr–C": 6.0, "Molière": 24.4}, "nuclear_stopping": {"Zn on Ir": {"energy_in_the_laboratory_eV": 1340, "eV_Å²": {"r²SCAN": 833.0, "ZBL": 965.0}}, "Ir on Zn": {"energy_in_the_laboratory_eV": 3940, "eV_Å²": {"r²SCAN": 2450.0, "ZBL": 2840.0}}}}, {"energy_eV": 3000, "area_Å²": {"r²SCAN": 0.93, "LDA": 0.928, "PBE0": 0.929, "ωB97M-V": 0.93, "ZBL": 1.03, "Kr–C": 0.95, "Molière": 1.13}, "formulas'_errors_in_%_of_r²SCAN's_area": {"ZBL": 10.7, "Kr–C": 2.2, "Molière": 21.1}, "nuclear_stopping": {"Zn on Ir": {"energy_in_the_laboratory_eV": 4020, "eV_Å²": {"r²SCAN": 1420.0, "ZBL": 1570.0}}, "Ir on Zn": {"energy_in_the_laboratory_eV": 11820, "eV_Å²": {"r²SCAN": 4160.0, "ZBL": 4610.0}}}}]}, "electronic_states": {"about": "In r²SCAN. The screening is the energy as a share of the bare nuclei's repulsion. The spin is the excess of electrons with one spin over those with the other, or 2S. Where S² is well over S(S + 1), the determinant mixes several spin states, and its spin needn't be the true ground state's. Other methods' spins are given where their lowest configuration's differs. A dipole is positive if the second atom's end is. The next configuration's energy is over the lowest's, and is given only where one that was run lies within 1 eV. It has to differ in its numbers of σ, π, δ or φ electrons, or of doubly filled orbitals.", "values": [{"distance_Å": 0.35, "screening": 0.0847, "electrons": "38 σ, 45 π, 20 δ, 4 φ", "spin": 1, "S²": 0.75, "highest_filled_level_eV": -1.76, "dipole_D": -2.44, "next_configuration_eV": 0.1, "starts_tried": 7}, {"distance_Å": 0.4, "screening": 0.0656, "electrons": "38 σ, 45 π, 20 δ, 4 φ", "spin": 1, "S²": 0.75, "highest_filled_level_eV": -1.88, "dipole_D": -2.12, "next_configuration_eV": 0.27, "starts_tried": 6}, {"distance_Å": 0.45, "screening": 0.0519, "electrons": "39 σ, 44 π, 20 δ, 4 φ", "spin": 1, "S²": 0.75, "highest_filled_level_eV": -2.22, "dipole_D": -1.22, "next_configuration_eV": 0.14, "starts_tried": 6}, {"distance_Å": 0.5, "screening": 0.0415, "electrons": "39 σ, 44 π, 20 δ, 4 φ", "spin": 1, "S²": 0.75, "highest_filled_level_eV": -3.49, "dipole_D": 0.74, "starts_tried": 6}, {"distance_Å": 0.6, "screening": 0.0262, "electrons": "39 σ, 44 π, 20 δ, 4 φ", "spin": 1, "S²": 0.75, "highest_filled_level_eV": -5.54, "dipole_D": 2.37, "starts_tried": 7}, {"distance_Å": 0.7, "screening": 0.0166, "electrons": "39 σ, 44 π, 20 δ, 4 φ", "spin": 1, "S²": 0.76, "highest_filled_level_eV": -5.32, "dipole_D": 2.14, "starts_tried": 7}, {"distance_Å": 0.8, "screening": 0.0109, "electrons": "39 σ, 44 π, 20 δ, 4 φ", "spin": 1, "S²": 0.76, "highest_filled_level_eV": -5.23, "dipole_D": 2.11, "starts_tried": 7}, {"distance_Å": 0.9, "screening": 0.00737, "electrons": "39 σ, 44 π, 20 δ, 4 φ", "spin": 1, "S²": 0.77, "highest_filled_level_eV": -5.12, "dipole_D": 1.96, "starts_tried": 7}, {"distance_Å": 1.0, "screening": 0.00503, "electrons": "39 σ, 44 π, 20 δ, 4 φ", "spin": 1, "S²": 0.77, "highest_filled_level_eV": -4.99, "dipole_D": 1.69, "starts_tried": 7}, {"distance_Å": 1.1, "screening": 0.00345, "electrons": "39 σ, 44 π, 20 δ, 4 φ", "spin": 1, "S²": 0.77, "highest_filled_level_eV": -4.86, "dipole_D": 1.4, "starts_tried": 7}, {"distance_Å": 1.2, "screening": 0.00236, "electrons": "39 σ, 44 π, 20 δ, 4 φ", "spin": 1, "S²": 0.76, "highest_filled_level_eV": -4.77, "dipole_D": 1.2, "starts_tried": 9}, {"distance_Å": 1.3, "screening": 0.00161, "electrons": "39 σ, 44 π, 20 δ, 4 φ", "spin": 1, "S²": 0.76, "highest_filled_level_eV": -4.72, "dipole_D": 1.0, "starts_tried": 14}, {"distance_Å": 1.4, "screening": 0.00109, "electrons": "39 σ, 44 π, 20 δ, 4 φ", "spin": 1, "S²": 0.75, "highest_filled_level_eV": -4.74, "dipole_D": 0.63, "starts_tried": 14}, {"distance_Å": 1.5, "screening": 0.000725, "electrons": "39 σ, 44 π, 20 δ, 4 φ", "spin": 1, "S²": 0.76, "highest_filled_level_eV": -4.38, "dipole_D": 0.25, "next_configuration_eV": 0.47, "starts_tried": 19}, {"distance_Å": 1.6, "screening": 0.000469, "electrons": "40 σ, 44 π, 19 δ, 4 φ", "spin": 1, "S²": 0.76, "highest_filled_level_eV": -4.24, "dipole_D": -0.44, "spin_in_other_methods": {"Hartree–Fock": 3}, "next_configuration_eV": 0.01, "starts_tried": 18}, {"distance_Å": 1.8, "screening": 0.000141, "electrons": "40 σ, 44 π, 19 δ, 4 φ", "spin": 1, "S²": 0.85, "highest_filled_level_eV": -4.29, "dipole_D": -0.76, "spin_in_other_methods": {"Hartree–Fock": 3}, "next_configuration_eV": 0.27, "starts_tried": 21}, {"distance_Å": 2.0, "screening": -7.15e-06, "electrons": "40 σ, 44 π, 19 δ, 4 φ", "spin": 3, "S²": 3.78, "highest_filled_level_eV": -4.73, "dipole_D": 0.06, "spin_in_other_methods": {"LDA": 1, "PBE0": 1, "ωB97M-V": 1}, "next_configuration_eV": 0.01, "starts_tried": 22}, {"distance_Å": 2.2, "screening": -7.82e-05, "electrons": "40 σ, 44 π, 19 δ, 4 φ", "spin": 3, "S²": 3.78, "highest_filled_level_eV": -4.92, "dipole_D": -0.23, "next_configuration_eV": 0.3, "starts_tried": 22}]}, "convergence_with_the_basis": [{"distance_Å": 0.5, "r²SCAN_eV": {"double_zeta": 2799.5, "triple_zeta": 2759.0, "quadruple_zeta": 2754.1}, "triple_over_quadruple_in_%": 0.2}, {"distance_Å": 0.9, "r²SCAN_eV": {"double_zeta": 277.3, "triple_zeta": 272.5, "quadruple_zeta": 271.2}, "triple_over_quadruple_in_%": 0.4}, {"distance_Å": 1.4, "r²SCAN_eV": {"double_zeta": 26.5, "triple_zeta": 25.93, "quadruple_zeta": 25.83}, "triple_over_quadruple_in_%": 0.4}, {"distance_Å": 1.8, "r²SCAN_eV": {"double_zeta": 2.719, "triple_zeta": 2.609, "quadruple_zeta": 2.597}, "triple_over_quadruple_in_%": 0.5}], "against_VASP": {"about": "How close VASP's PAW files can come. These are other runs than those above: r²SCAN without spin and with Fermi smearing of 0.3 eV, for the pair and its atoms, so that both codes treat spin and occupations alike. The values are free energies. VASP had its PBE-made files, a cubic box of 11 Å and the stated cutoff. Its error is against PySCF with all electrons, and includes those of its frozen cores, its overlapping spheres, its cutoff and its box, and that of PySCF's basis. The box's reached 3.5% in tests with Cs, at 3 eV. VASP's error is given as a percentage only where the all-electron repulsion is over 3 eV. A null is a run that didn't converge or finish, as VASP's may not where its spheres overlap far.", "values": [{"distance_Å": 1.0, "all_electrons_eV": 166.7, "VASP_eV": {"Zn and Ir at 400 eV": 111.2, "Zn_sv_GW and Ir_sv_GW at 900 eV": 214.4}, "error_in_%": {"Zn and Ir at 400 eV": -33.3, "Zn_sv_GW and Ir_sv_GW at 900 eV": 28.6}}, {"distance_Å": 1.1, "all_electrons_eV": 103.5, "VASP_eV": {"Zn and Ir at 400 eV": 71.23, "Zn_sv_GW and Ir_sv_GW at 900 eV": 124.8}, "error_in_%": {"Zn and Ir at 400 eV": -31.1, "Zn_sv_GW and Ir_sv_GW at 900 eV": 20.6}}, {"distance_Å": 1.2, "all_electrons_eV": 64.64, "VASP_eV": {"Zn and Ir at 400 eV": 46.25, "Zn_sv_GW and Ir_sv_GW at 900 eV": 73.2}, "error_in_%": {"Zn and Ir at 400 eV": -28.4, "Zn_sv_GW and Ir_sv_GW at 900 eV": 13.3}}, {"distance_Å": 1.3, "all_electrons_eV": 40.47, "VASP_eV": {"Zn and Ir at 400 eV": 30.28, "Zn_sv_GW and Ir_sv_GW at 900 eV": 43.58}, "error_in_%": {"Zn and Ir at 400 eV": -25.2, "Zn_sv_GW and Ir_sv_GW at 900 eV": 7.7}}, {"distance_Å": 1.4, "all_electrons_eV": 25.15, "VASP_eV": {"Zn and Ir at 400 eV": 19.71, "Zn_sv_GW and Ir_sv_GW at 900 eV": 26.22}, "error_in_%": {"Zn and Ir at 400 eV": -21.6, "Zn_sv_GW and Ir_sv_GW at 900 eV": 4.2}}, {"distance_Å": 1.5, "all_electrons_eV": 15.25, "VASP_eV": {"Zn and Ir at 400 eV": 12.49, "Zn_sv_GW and Ir_sv_GW at 900 eV": 15.63}, "error_in_%": {"Zn and Ir at 400 eV": -18.1, "Zn_sv_GW and Ir_sv_GW at 900 eV": 2.5}}, {"distance_Å": 1.6, "all_electrons_eV": 8.76, "VASP_eV": {"Zn and Ir at 400 eV": 7.481, "Zn_sv_GW and Ir_sv_GW at 900 eV": 8.917}, "error_in_%": {"Zn and Ir at 400 eV": -14.6, "Zn_sv_GW and Ir_sv_GW at 900 eV": 1.8}}, {"distance_Å": 1.8, "all_electrons_eV": 1.828, "VASP_eV": {"Zn and Ir at 400 eV": 1.683, "Zn_sv_GW and Ir_sv_GW at 900 eV": 1.858}}, {"distance_Å": 2.0, "all_electrons_eV": -0.843, "VASP_eV": {"Zn and Ir at 400 eV": -0.804, "Zn_sv_GW and Ir_sv_GW at 900 eV": -0.841}}, {"distance_Å": 2.2, "all_electrons_eV": -1.648, "VASP_eV": {"Zn and Ir at 400 eV": -1.616, "Zn_sv_GW and Ir_sv_GW at 900 eV": -1.647}}, {"distance_Å": 2.4, "all_electrons_eV": -1.69, "VASP_eV": {"Zn and Ir at 400 eV": -1.672, "Zn_sv_GW and Ir_sv_GW at 900 eV": -1.687}}]}, "notes_on_the_results": {"doubts": ["At 1.3, 1.6, 1.8 Å a coupled-cluster amplitude is over 0.25, so one determinant describes the pair poorly, and MP2 and CCSD(T) are less sure there."]}, "run_times": ["a free atom's levels in PySCF, in r²SCAN and then Hartree–Fock, to choose its frozen core, 2 runs (1 atoms): 3 to 10 s each on 16 vCPUs (AMD EPYC).", "all-electron runs of a free atom in PySCF: a search of its configurations in r²SCAN, and then LDA, PBE0, ωB97M-V, Hartree–Fock, MP2 and CCSD(T), 2 runs (1 atoms): 11 to 340 s each on 16 vCPUs (AMD EPYC).", "all-electron runs of the pair at each distance in PySCF: a search of its configurations in r²SCAN, and then LDA, PBE0, ωB97M-V, Hartree–Fock, MP2 and CCSD(T) (2 atoms): 4,779 s on 32 vCPUs (AMD EPYC).", "a search of the pair's configurations, in all-electron Hartree–Fock in PySCF (2 atoms): 6,075 s on 16 vCPUs (AMD EPYC).", "all-electron runs of a free atom in PySCF, from each high-spin filling of its s and d orbitals: r²SCAN, LDA, PBE0, ωB97M-V, Hartree–Fock, MP2 and CCSD(T) (1 atoms): 779 s on 16 vCPUs (AMD EPYC).", "all-electron r²SCAN single points without spin in PySCF, of the pair and its atoms (2 atoms): 246 s on 16 vCPUs (AMD EPYC)."]}